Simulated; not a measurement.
{"formula": "La2Pt3Al9", "space_group": "C2/c", "property": "magnetic moments under pressure", "method": {"name": "r²SCAN, from cells of slightly less and more volume with the shape and atoms relaxed, at 0 K", "program": "dft", "known_error": "In our tests of r²SCAN on three strongly magnetic metals, the net moment's fall with pressure was within 12% of the measured one in two of them, but three times too small in YFe₂, and in 29 crystals whose d ln m/d ln V was 1 or more, another meta-GGA found no magnetic order in half, and typically differed by a factor of two in the rest."}, "notes": ["The values leave out spin–orbit coupling."], "caution": "The crystal's structure or ground state is in some doubt; see the notes after the results.", "structure": {"cell": {"a": 13.378, "b": 7.696, "c": 10.63, "beta": 114.76}, "sites": [["La", "8f", 0.1687, 0.0841, 0.2501], ["Pt", "4c", 0.25, 0.25, 0], ["Pt", "8f", 0.0843, 0.2452, 0.4999], ["Al", "4e", 0, 0.3785, 0.25], ["Al", "8f", 0.0604, 0.0871, 0.9303], ["Al", "8f", 0.0991, 0.4169, 0.0508], ["Al", "8f", 0.1011, 0.3176, 0.7483], ["Al", "8f", 0.2246, 0.419, 0.4318]], "relaxed_in": "r²SCAN", "starting_structure": "a calculated one from the Alexandria database"}, "values": {"log_moment_slope_with_log_volume": 3.5, "hydrostatic_bulk_modulus_GPa": 115}, "ground_state": {"method": "r²SCAN", "program": "dft", "energy_above_hull_meV_per_atom": 37, "magnetic_order": "ferromagnetic"}, "notes_on_the_results": {"notes": ["With 2% less and more volume (steps of 0.02 in ln V), and the shape and atoms relaxed, in the same magnetic order, the pressure changes by +2.41 and −2.20 GPa, which is a bulk modulus of 115 GPa. Each 1% of volume changes a by 0.26%, b by 0.27% and c by 0.44%, and the angles too.", "The integral of the spin density's size, which is 0.06 μB per atom, changes by −8.17% when squeezed and by +5.81% when stretched, so d ln m/d ln V is 3.50. The net moment changes by −0.052 and +0.035 μB per formula unit.", "The remaining notes are on the crystal's structure and ground state.", "DFT often gives a metal weak moments that the real one lacks, so this one's may not be real."]}, "run_times": {"this_property": ["r²SCAN relaxation in a fixed cell, 7 runs (28 atoms, 200 k-points, spin-polarised): from 2.8 min (3 steps) to 4.6 min (2 steps) on 16 vCPUs (Intel Xeon), summing to 24 min."]}}